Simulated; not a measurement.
{"fragment": "Al(CH3CH(CH2)CH3)2", "formula": "AlC8H18", "abbreviations": {"CH3CH(CH2)CH3": "isobutyl, C4H9"}, "face": "D0₂₃-ZrAl₃(110)", "about": "Part of a network of reactions for the thermal atomic layer deposition of ZrAl3 on itself. The slab was cut from the crystal at rev-vdW-DF2's lattice (a = 4.007, c = 17.296 Å), and is 8.6 Å thick, with its lowest 57% of atoms held and Al outermost. In rev-vdW-DF2 it had the lowest surface energy of 26 endings of 5 low-index faces that aren't polar, each in its smallest cell, at chemical potentials midway between those of the film's equilibria with its two neighbouring solids. In rev-vdW-DF2's tests of this slab with Cl, CO and an adatom, a finer k-mesh than the energies' moved an energy of adsorption by up to 0.03 eV (1.9%), a wider cell (where the site was the same) by 0.01 eV (0.7%), and more held layers by 0.05 eV (3.6%), where the percentages are of those energies' mean size. The film is taken to be this form of the crystal, though it may grow in another, or be amorphous.", "method": "Plane-wave PAW DFT. rev-vdW-DF2 made the structures and vibrations, from starts that learned potentials proposed, and r²SCAN+rVV10, optB88-vdW and RPBE are single points on those structures. optB88-vdW is close kin to rev-vdW-DF2, so their agreement shows little, and RPBE has no dispersion, so it binds large fragments too weakly. A star marks what is adsorbed. Each fragment is alone in its cell on a clean face, where a film that grows is crowded and rough. Energies are electronic, with no zero-point energy unless they say so. The slab is Al66Zr18, with its lowest 48 atoms held, in a cell of 1.47 nm² by 27.5 Å, with a dipole correction. Its k-mesh is 2×2 shifted for structures and 3×3 shifted for energies, which are extrapolated from a Gaussian smearing of 0.2 eV. Each energy had a search for lower electronic states. rev-vdW-DF2's also tested for a magnet, and the other methods have spin only where it found one. Free molecules and solids were relaxed in rev-vdW-DF2 too, in cells and meshes of their own, and each method has one cutoff for them and the slab. Atoms count as bonded within 1.22 times the sum of their covalent radii plus 0.1 Å, and hollows of different stacking aren't told apart. Wavenumbers are with the slab held still, so by the reduced mass the stretch of a bond to one of its atoms is too low, by up to about half where that atom is much the lighter.", "search": "The learned potential PET-MAD relaxed 112 starts, which were made by docking it at random sites. It then tried 96 changes to the lowest. Another learned potential relaxed 144 more starts. DFT relaxed 5 of the proposed structures.", "known_errors": ["Against 9 binding energies of H, O and small molecules on Ru, Rh and Ir, derived from measurements, the mean absolute error was 0.33 eV (29% of the mean size) in rev-vdW-DF2, 0.49 (43%) in r²SCAN+rVV10, 0.33 (29%) in optB88-vdW and 0.29 (25%) in RPBE. In rev-vdW-DF2, all of them were too strong. RPBE's error is mostly that of NH₃ and two alkanes, which it binds too weakly or not at all. In rev-vdW-DF2, 7 differences between them of over 0.2 eV (0.61 on average) were 25% off, and 100% had the right sign. So rev-vdW-DF2 missed our pass mark (0.2 eV and 25%, with differences under 50% off and 85% right in sign). Trends between faces are barely tested. No measured case had a halogen, a precursor or a large ligand, or was on Mo or a compound.", "In all 26 whole reactions that were checked against tabulated enthalpies (of metal halides, carbonyls and RuO₄), all four methods put the way from the gaseous precursor to the film too far uphill, by a mean 1.6 to 1.9 eV a molecule (47% to 57% of the mean size). Their spread doesn't show this error, and how it's shared among the steps is unknown.", "A random 75 early fragments were searched again, about three times as hard and from another seed. In rev-vdW-DF2 that found a state over 0.1 eV lower (3% of a mean formation energy) in 6 of them, by at most 0.8 eV. The larger ones among them had had about 50 to 65 starts on PET-MAD, where later ones have 112."], "first_starts_that_became_something_else_on_PET-MAD": {"Al(CH3CH(CH2)CH3)* + CH3CH(CH2)CH3*": 9}, "formation_energy_eV": {"reaction": "Al(solid) + 8 CH4(g) → Al(CH3CH(CH2)CH3)2* + 7 H2(g)", "rev-vdW-DF2": 4.06, "r²SCAN+rVV10": 4.66, "optB88-vdW": 3.89, "RPBE": 6.38, "range": "2.49 eV, 52% of their mean size (0.77 eV without RPBE)", "signs": "agree"}, "in_rev-vdW-DF2": {"bonded": "Al to 3 Al and 1 Zr; C to 1 Al", "bonds_to_the_slab_Å": {"Al1–Al(s)": [2.66, 2.98, 3.03], "Al1–Zr(s)": [2.85], "C15–Al(s)": [2.29]}, "own_bonds_Å": {"Al1–C2": 2.0, "C2–C5": 1.54, "C5–C7": 1.53, "C5–C11": 1.53, "Al1–C15": 2.18, "C15–C18": 1.54, "C18–C20": 1.53, "C18–C24": 1.53}, "bader_charge_e": -0.49, "bader_charges_e": {"Al1": 1.15, "C2": -0.66, "C5": 0.08, "C7": 0.02, "C11": 0.01, "C15": -0.85, "C18": 0.08, "C20": 0.02, "C24": 0.02}, "work_function_eV": {"clean": 4.21, "with_it": 3.97}, "d_band_centre_of_the_bonded_atoms_when_clean_eV": 1.24, "largest_move_of_a_slab_atom_Å": 0.16, "wavenumbers_cm-1": "31 33 44 57 63 72 79 104 121 167 183 209 222 243 247 257 276 298 345 371 380 408 414 496 529 614 655 797 800 890 892 922 924 935 939 978 990 1038 1053 1138 1142 1151 1161 1176 1184 1281 1294 1300 1301 1343 1347 1362 1363 1371 1386 1423 1424 1434 1436 1445 1445 1447 1450 2784 2817 2840 2870 2897 2902 2910 2920 2920 2924 2959 2971 2983 2985 2988 2989 2991 3000", "poses_and_their_eV_above_it_on_the_structures_mesh": [["Al to 3 Al and 1 Zr; C to 1 Al", 0.0], ["Al to 3 Al and 1 Zr", 0.02], ["Al to 3 Al and 1 Zr; C to 1 Al", 0.04]], "structure_Å": "Al1 0.00 0.00 1.31; C2 -1.20 -0.32 2.88; H3 -0.68 -0.10 3.83; H4 -2.02 0.42 2.81; C5 -1.81 -1.74 2.96; H6 -2.20 -2.01 1.95; C7 -3.00 -1.79 3.93; H8 -2.68 -1.53 4.95; H9 -3.78 -1.07 3.63; H10 -3.45 -2.79 3.96; C11 -0.76 -2.78 3.35; H12 0.09 -2.80 2.64; H13 -1.18 -3.79 3.38; H14 -0.34 -2.56 4.35; C15 2.02 -0.20 2.11; H16 1.54 -0.80 2.90; H17 2.85 -0.89 1.83; C18 2.66 1.06 2.72; H19 3.00 1.72 1.89; C20 3.89 0.71 3.56; H21 4.64 0.17 2.96; H22 4.37 1.61 3.98; H23 3.61 0.05 4.41; C24 1.66 1.89 3.53; H25 1.29 1.32 4.40; H26 2.13 2.81 3.91; H27 0.79 2.19 2.92; Zr(s) -0.49 0.13 -1.50; Al(s) -0.95 2.59 0.05; Al(s) 2.18 -0.39 -0.17; Al(s) 0.09 -2.48 -0.33"}, "doubts": ["Some of these results are doubtful; see the notes after them."], "notes_on_the_results": {"doubts": ["In DFT 2 of its 5 starts didn't stay whole, and the lowest of those became Al(CH3CH(CH2)CH3)* + CH3CH(CH2)CH3*, so this minimum may be a high and short-lived one, whose energy is no guide to how strongly the face binds it."]}, "run_times": ["a search for a fragment's poses with the learned potential PET-MAD (111 atoms): 872 s on 16 vCPUs (Intel Xeon).", "relaxations with a learned potential, and not DFT (111 atoms): 42 s on one shared H100.", "rev-vdW-DF2 relaxation of a slab, 6 runs (84 to 111 atoms): 34 to 442 s each on 16 vCPUs (AMD EPYC, Intel Xeon).", "rev-vdW-DF2 single point on a slab, with a search for lower electronic states, 4 runs (84 to 111 atoms): 20 to 879 s each on 16 vCPUs (AMD EPYC, Intel Xeon).", "r²SCAN+rVV10 single point on a slab, with a search for lower electronic states, 2 runs (84 to 111 atoms): 112 to 253 s each on 16 vCPUs (AMD EPYC).", "optB88-vdW single point on a slab, with a search for lower electronic states, 2 runs (84 to 111 atoms): 71 s each on 16 vCPUs (AMD EPYC, Intel Xeon).", "RPBE single point on a slab, with a search for lower electronic states, 2 runs (84 to 111 atoms): 30 to 74 s each on 16 vCPUs (AMD EPYC).", "rev-vdW-DF2 force constants of an adsorbate by finite differences in the DFT code, 5 runs (111 atoms): 469 to 1,490 s each on 16 vCPUs (AMD EPYC, Intel Xeon)."]}